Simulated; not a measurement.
{"formula": "Bi5Rh2O12", "space_group": "C2/m", "property": "relaxed structure and formation energy", "method": {"name": "r²SCAN", "program": "dft", "known_error": "On oxides and halides in our tests, it missed measured formation enthalpies by 0.07 eV per atom and volumes by 1% on average. Its competing phases and elements may have used any of our builds. Put on one zero, their energies agreed within 0.13 meV per atom in nine of ten, but about one magnetic run in fifty ended in another state."}, "notes": ["A learned potential took the relaxation's first steps, and DFT finished it. No distortion of lower symmetry was looked for, except any that an order of spins or orbitals brings, so the crystal may be unstable against one.", "The values with spin–orbit coupling rest on a further run, with no atom moved. All the others leave it out. In our tests on four compounds of Pb, formation energies lay 0.12 eV per atom below measured enthalpies on average without the coupling, and 0.03 below with it.", "The hull is built from a list of measured and predicted phases of these elements, in the same method. Most of those were relaxed by a learned potential and then loosely by DFT, which in a few left the potential's cell as it was.", "In our tests the cohesive energies of 22 transition metals missed by 0.4 eV per atom on average, and a compound carries its elements' errors in proportion.", "Without spin–orbit coupling, which lowers free atoms of Tl, Pb, Bi and Po, the cohesive energy is too high.", "The states at the Fermi level are averaged over about 0.1 eV.", "A label such as Bi1 counts that element's sites, in the structure's order.", "The formation energy is relative to rhombohedral Bi, fcc Rh and O₂ molecules.", "Our list of phases has no other structure of this formula, so none was compared."], "values": {"formation_energy_eV_per_atom": -1.134, "energy_above_hull_meV_per_atom": 36, "cohesive_energy_eV_per_atom": 4.1, "band_gap_eV": 0.0, "states_at_fermi_level_per_eV_per_atom": 0.26, "unenhanced_sommerfeld_coefficient_mJ_per_K2_per_mol_of_atoms": 0.62, "density_g_per_cm3": 8.93, "volume_Å3_per_atom": 14.12, "magnetic_order": "none", "formation_energy_with_spin_orbit_eV_per_atom": -1.004, "band_gap_with_spin_orbit_eV": 0.0, "states_at_fermi_level_with_spin_orbit_per_eV_per_atom": 0.27, "dimensions_of_bonding": 3, "is_polar": false, "nearest_neighbours_Å": {"Rh–O": 1.97, "Bi–O": 2.33}, "neighbours": {"Bi1": "6 O (2 at 2.38 and 4 at 2.40 Å) [BiO₆ octahedron, angles 78 to 102°]", "Bi2 and Bi3": "7 O at 2.33 to 2.43 Å", "Rh": "6 O (2 at 1.97, 2 at 1.98 and 2 at 2.03 Å) [RhO₆ octahedron, angles 82 to 98°]", "O1": "2 Rh at 1.98 Å (98° apart) and 1 Bi at 2.38 Å", "O2": "2 Rh at 2.03 Å (98° apart) and 2 Bi at 2.40 and 2.43 Å", "O3": "4 Bi at 2.37 to 2.40 Å", "O4": "1 Rh at 1.97 Å and 3 Bi (1 at 2.33, 1 at 2.41 and 1 at 2.42 Å)"}, "shortest_distances_of_other_pairs_Å": {"Rh–Rh": 2.98, "Bi–Rh": 3.38, "Bi–Bi": 3.56}, "lowest_mixture_of_other_formulas": [{"formula": "Bi3Rh3O11", "space_group": "Pn-3", "share_of_atoms": 0.597, "formation_energy_eV_per_atom": -1.107, "structure_is_by_analogy": true}, {"formula": "Bi2O3", "space_group": "P2_1/c", "share_of_atoms": 0.307, "formation_energy_eV_per_atom": -1.284, "structure_is_from": "the Materials Project"}, {"formula": "Bi4O7", "space_group": "P-1", "share_of_atoms": 0.097, "formation_energy_eV_per_atom": -1.197, "structure_is_from": "the Materials Project"}], "energy_above_that_mixture_meV_per_atom": 36}, "structure": {"cell": {"a": 12.602, "b": 6.037, "c": 7.364, "beta": 106.76}, "sites": [["Bi", "2a", 0, 0, 0], ["Bi", "4i", 0.3043, 0, 0.6601], ["Bi", "4i", 0.3067, 0, 0.1446], ["Rh", "4h", 0, 0.2466, 0.5], ["O", "4i", 0.001, 0, 0.3239], ["O", "4i", 0.4975, 0, 0.6801], ["O", "8j", 0.1548, 0.25, 0.0807], ["O", "8j", 0.1627, 0.2624, 0.582]], "relaxed_in": "r²SCAN", "before_relaxation": {"source": "a calculated one from the Alexandria database", "space_group": "C2/m", "cell": {"a": 12.733, "b": 6.124, "c": 7.426, "beta": 106.73}, "sites": [["Bi", "2a", 0, 0, 0], ["Bi", "4i", 0.3046, 0, 0.6608], ["Bi", "4i", 0.3057, 0, 0.1444], ["Rh", "4h", 0, 0.2471, 0.5], ["O", "4i", 0.0006, 0, 0.3244], ["O", "4i", 0.4977, 0, 0.6804], ["O", "8j", 0.1538, 0.2488, 0.0798], ["O", "8j", 0.1634, 0.2648, 0.5822]]}}, "notes_on_the_results": {"notes": ["Through its 6 O, Bi1 shares edges with 2 Bi, and corners with 8 Bi (Bi–O–Bi 122 to 125°) and 4 Rh. Through its 7 O, Bi2 shares edges with 6 Bi and 2 Rh, and corners with 3 Bi and 2 Rh. Through its 7 O, Bi3 shares edges with 7 Bi and 2 Rh, and corners with 3 Bi. Through its 6 O, Rh shares edges with 4 Bi and 2 Rh, and corners with 4 Bi.", "The relaxed crystal is itself among the listed phases, one from Alexandria.", "No lower state came from starting with parallel or opposed spins."]}, "run_times": {"relaxation_and_ground_state": ["The learned potential PET-MAD, first guess at the structure, which DFT may not use (19 atoms): 9 s on 4 vCPUs (Intel Xeon).", "r²SCAN single point, 11 runs: from 6 s (19 atoms, 72 k-points, light settings) to 62 s (19 atoms, 360 k-points) on 4 vCPUs, summing to 5.2 min.", "r²SCAN single point (38 atoms, 36 k-points, spin-polarised, light settings): 13 s on 16 vCPUs (AMD EPYC).", "r²SCAN single point (38 atoms, 36 k-points, spin-polarised, light settings): 3 s on one H100 GPU.", "r²SCAN relaxation (19 atoms, 144 k-points, 7 steps): 54 s on 4 vCPUs (Intel Xeon 6975P-C).", "r²SCAN single point with band energies (19 atoms, 200 k-points, bands at 238 k-points): 21 s on 16 vCPUs (AMD EPYC).", "r²SCAN single point with density of states (19 atoms, 75 k-points, 600-point k-mesh for the density of states): 14 s on 16 vCPUs (Intel Xeon 6975P-C).", "r²SCAN+SOC single point with density of states (19 atoms, 75 k-points, 600-point k-mesh for the density of states): 4 s on one H100 GPU.", "Together these used 38 vCPU-minutes and 8 s of an H100."]}}